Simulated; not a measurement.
{"formula": "Pd3AgAu4", "space_group": "C2/m", "property": "Mössbauer parameters", "of": {"nucleus": "197Au"}, "method": {"name": "r²SCAN", "program": "dft", "known_error": "Those of linear gold(I) were 11 to 38% too small, and those of square-planar gold(III) up to 1.9 mm/s off, most of all where the measured one is near zero."}, "notes": ["Spin–orbit coupling is left out, which can move the gradients at and beside Au. In our tests it moved some heavy elements' by next to nothing, and Bi's in Bi₂Se₃ by over half."], "caution": "Some of these results are doubtful; see the notes after them.", "structure": {"cell": {"a": 18.664, "b": 2.879, "c": 4.912, "beta": 93.9}, "sites": [["Pd", "2a", 0, 0, 0], ["Pd", "4i", 0.1248, 0, 0.379], ["Ag", "2d", 0, 0.5, 0.5], ["Au", "4i", 0.2504, 0, 0.7489], ["Au", "4i", 0.3781, 0, 0.1203]], "relaxed_in": "r²SCAN", "starting_structure": "a calculated one from the Alexandria database"}, "values": {"sites": {"Au1": {"isomer_shift_mm_per_s": null, "quadrupole_splitting_mm_per_s": -0.05, "Vzz_1e21_V_per_m2": -0.45, "asymmetry": 0.07, "Vzz_axis": "along c"}, "Au2": {"isomer_shift_mm_per_s": null, "quadrupole_splitting_mm_per_s": 0.24, "Vzz_1e21_V_per_m2": 2.06, "asymmetry": 0.68, "Vzz_axis": "at 47° to its shortest bond (to Pd)"}}}, "ground_state": {"method": "r²SCAN", "program": "dft", "energy_above_hull_meV_per_atom": 31, "magnetic_order": "none"}, "notes_on_the_results": {"notes": ["The parameters are for atoms at rest. Velocities are for the γ ray of 77.3 keV. The splitting has the sign of eQVzz, for the ground level's tabulated quadrupole moment Q of +547 mb (Stone, IAEA, INDC(NDS)-0833, 2021). A site's number counts its element's sites in the structure's order.", "At Au1 the isomer shift comes out as −0.47 mm/s.", "At Au1, a coarser mesh of k-points changes the quadrupole splitting by 0.01 mm/s.", "At Au2 the isomer shift comes out as +0.33 mm/s.", "By Löwdin's projections in the DFT code, Au1's d orbitals hold 9.76 electrons, and dxy + dx²−y² − (dxz + dyz)/2 − dz² is 0.00, with z along the axis of Vzz; Au2's d orbitals hold 9.74 electrons, and dxy + dx²−y² − (dxz + dyz)/2 − dz² is −0.01, with z along the axis of Vzz. These counts move charge from anions to cations, so they compare only between sites with like neighbours, and to about 0.03 electron. A positive imbalance makes Vzz more positive, but uneven p orbitals, which aren't counted, often outweigh it.", "The isomer shift is against a source in Pt, from the density at the nucleus by a straight line that is fitted to the measured shifts of 12 sites. It misses those by nearly a fifth of their range, so the shift isn't given as a value.", "The remaining notes are on the crystal's structure and ground state.", "Another structure of this formula, one from OQMD in space group I4/mmm, lies 26 meV per atom below the crystal."]}, "run_times": {"this_property": ["r²SCAN single point with electric field gradients (8 atoms, 3,240 k-points): 36 s on 16 vCPUs (Intel Xeon).", "r²SCAN single point with electric field gradients on a coarser k-mesh as a check (8 atoms, 1,750 k-points): 24 s on 16 vCPUs (Intel Xeon).", "r²SCAN single point (8 atoms, 720 k-points): 27 s on 16 vCPUs (Intel Xeon).", "Together these used 23 vCPU-minutes."]}}